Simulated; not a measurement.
{"formula": "Ag3MoI2Cl6", "space_group": "C2/m", "property": "band gap", "method": {"name": "HSE06, without phonons or spin–orbit coupling", "program": "dft", "known_error": "In our tests HSE06 and r²SCAN disagreed on which magnets are half-metals, as on Co₂MnSi and Co₂FeSi, and we have no test of one spin's gap against measurement."}, "notes": ["HSE06 exaggerates a metal's splitting of the spins, and can make a half-metal of one that really has no such gap, or no moments.", "The calculation keeps the crystal's symmetry, so it could miss a gap that needs orbitals or charges to order, or atoms to pair.", "Spin–orbit coupling, which is left out, can open a gap in a partly filled 4d or 5d shell.", "An atomic sphere holds only a third to three quarters of a 4d or 5d ion's spin.", "The remaining notes are on the crystal's structure and ground state.", "r²SCAN+U+rVV10 can choose the wrong magnetic order, or give one to a crystal that really has none."], "caution": "The crystal's structure or ground state is in some doubt; see the notes after the results.", "structure": {"cell": {"a": 14.115, "b": 7.526, "c": 5.902, "beta": 91.71}, "sites": [["Ag", "2a", 0, 0, 0], ["Ag", "4f", 0.25, 0.25, 0.5], ["Mo", "2d", 0, 0.5, 0.5], ["I", "4i", 0.1826, 0, 0.1944], ["Cl", "4i", 0.361, 0, 0.7323], ["Cl", "8j", 0.0729, 0.2753, 0.7298]], "relaxed_in": "r²SCAN+U+rVV10 (U = 2.7 eV on Mo)", "starting_structure": "a calculated one from the Alexandria database"}, "values": {"band_gap_eV": 0.0, "gap_of_one_spin_eV": 1.82, "sizes_of_the_largest_moments_within_atomic_spheres_μB": {"Mo": 1.26, "I": 0.11}}, "ground_state": {"method": "r²SCAN+U+rVV10", "program": "dft", "energy_above_hull_meV_per_atom": 72, "band_gap_eV": 0.0, "magnetic_order": "ferromagnetic"}, "notes_on_the_results": {"notes": ["It is a half-metal in HSE06: the minority spin has a gap of 1.82 eV, with the Fermi level about 0.3 eV above the gap's lower edge.", "In r²SCAN+U+rVV10 it is a half-metal too.", "The remaining notes are on the crystal's structure and ground state.", "The crystal comes out as a metal with its U, which suits insulators: a U favours moments, and an order of charges or orbitals that would open a gap can be missed."]}, "run_times": {"this_property": ["HSE06 single point with band energies (12 atoms, 48 k-points, bands at 10 k-points, spin-polarised): 55 s on 16 vCPUs (AMD EPYC).", "HSE06 single point with band energies (12 atoms, 48 k-points, bands at 10 k-points, spin-polarised): 66 s on 32 vCPUs (Intel Xeon).", "PBEsol+U single point, 4 runs (12 atoms, 9 k-points, spin-polarised): 16 to 23 s each on 4 vCPUs (Intel Xeon), summing to 77 s.", "PBEsol+U search for the lowest filling of the orbitals (12 atoms, 9 k-points, spin-polarised, light settings): 92 s on 4 vCPUs (Intel Xeon).", "Together these used 61 vCPU-minutes."]}}